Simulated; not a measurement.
{"formula": "SrZn2Br6", "space_group": "C2/c", "property": "electric field gradients and quadrupole couplings", "method": {"name": "r²SCAN+rVV10", "program": "dft", "known_error": "In our tests on 74 crystals, 83 quadrupole couplings of various elements lay typically 10% from the measured ones, and within 25% four times in five, though small ones can be far off."}, "notes": ["The gradients are for atoms at rest. Vzz is the tensor's principal value of largest size. A coupling is the size of eQVzz/h, for the isotope's tabulated quadrupole moment Q (Stone, IAEA, INDC(NDS)-0833, 2021). A site's number counts its element's sites in the structure's order.", "The remaining notes are on the crystal's structure and ground state.", "The gap of a halide in r²SCAN+rVV10 is typically 25 to 35% too narrow, by our tests."], "values": {"sites": {"Sr": {"Vzz_1e21_V_per_m2": 1.1, "asymmetry": 0.53, "isotope": "87Sr", "quadrupole_coupling_size_MHz": 8.14, "highest_NQR_line_MHz": 1.33}, "Zn": {"Vzz_1e21_V_per_m2": 1.93, "asymmetry": 0.49, "isotope": "67Zn", "quadrupole_coupling_size_MHz": 5.68, "highest_NQR_line_MHz": 1.63}, "Br1": {"Vzz_1e21_V_per_m2": 19.8, "asymmetry": 0.45, "Vzz_axis": "towards a neighbouring Zn", "isotope": "79Br", "quadrupole_coupling_size_MHz": 148, "highest_NQR_line_MHz": 76.3}, "Br2": {"Vzz_1e21_V_per_m2": 25.0, "asymmetry": 0.35, "Vzz_axis": "towards a neighbouring Zn", "isotope": "79Br", "quadrupole_coupling_size_MHz": 187, "highest_NQR_line_MHz": 95.2}, "Br3": {"Vzz_1e21_V_per_m2": -26.2, "asymmetry": 0.76, "Vzz_axis": "at 90° to its shortest bond (to Zn)", "isotope": "79Br", "quadrupole_coupling_size_MHz": 196, "highest_NQR_line_MHz": 107}}}, "structure": {"cell": {"a": 13.556, "b": 12.402, "c": 6.963, "beta": 102.84}, "sites": [["Sr", "4e", 0, 0.1258, 0.25], ["Zn", "8f", 0.1918, 0.4269, 0.2776], ["Br", "8f", 0.1228, 0.0762, 0.6623], ["Br", "8f", 0.1299, 0.2743, 0.0819], ["Br", "8f", 0.1385, 0.4118, 0.5857]], "relaxed_in": "r²SCAN+rVV10", "starting_structure": "a calculated one from the Alexandria database"}, "ground_state": {"method": "r²SCAN+rVV10", "program": "dft", "energy_above_hull_meV_per_atom": 47, "magnetic_order": "none"}, "notes_on_the_results": {"notes": ["By Löwdin's projections, Br1's p orbital along the axis of Vzz holds 1.77 electrons, and the two across it 1.88 each on average; Br2's p orbital along the axis of Vzz holds 1.75 electrons, and the two across it 1.90 each on average; Br3's p orbital along the axis of Vzz holds 1.98 electrons, and the two across it 1.80 each on average. These counts move charge from anions to cations, so they compare only between sites with like neighbours, and to about 0.03 electron. In our tests an imbalance of under 0.2 electron followed the gradient poorly."]}, "run_times": {"this_property": ["r²SCAN+rVV10 single point with electric field gradients (18 atoms, 75 k-points): 24 s on 16 vCPUs (Intel Xeon).", "r²SCAN+rVV10 single point (18 atoms, 75 k-points): 20 s on 16 vCPUs (Intel Xeon).", "Together these used 12 vCPU-minutes."]}}